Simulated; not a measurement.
{"formula": "C8H16B2CaN4", "space_group": "Ccce", "property": "band gap", "method": {"name": "HSE06, without phonons or spin–orbit coupling, but for the values that name the coupling", "program": "dft"}, "structure": {"origin_choice": 2, "cell": {"a": 10.288, "b": 10.919, "c": 11.073}, "sites": [["Ca", "4a", 0, 0.25, 0.25], ["B", "8e", 0.2699, 0.25, 0.25], ["C", "16i", 0.0783, 0.0973, 0.5085], ["C", "16i", 0.0673, 0.0135, 0.6021], ["N", "16i", 0.0108, 0.0839, 0.4063], ["H", "16i", 0.1222, 0.0261, 0.6847], ["H", "16i", 0.1417, 0.1761, 0.5169], ["H", "16i", 0.1641, 0.1807, 0.8107], ["H", "16i", 0.2012, 0.1896, 0.1812]], "relaxed_in": "r²SCAN+rVV10", "starting_structure": "a measured one from the Crystallography Open Database"}, "values": {"band_gap_eV": 4.27, "gap_type": "direct", "valence_top_at": "Γ", "conduction_bottom_at": "Γ", "least_direct_gap_eV": 4.27, "band_gap_with_spin_orbit_eV": 4.27}, "ground_state": {"method": "r²SCAN+rVV10", "program": "dft", "energy_above_hull_meV_per_atom": 366, "band_gap_eV": 3.3, "magnetic_order": "none"}, "notes_on_the_results": {"notes": ["Spin–orbit coupling doesn't change the gap in r²SCAN on this structure, and so is taken not to change HSE06's.", "The remaining notes are on the crystal's structure and ground state.", "Its volume ends 6% smaller than in the measured structure from which it began. The calculation leaves out thermal and zero-point expansion."], "on_the_method": {"known_error": "In our tests on crystals other than halides to which it gave 4 to 6 eV, HSE06 missed 14 measured band gaps by 0.4 eV on average, nearly always too narrow, and 28 edges of absorption by as much, either way."}}, "run_times": {"this_property": ["HSE06 single point with band energies (62 atoms, 8 k-points, bands at 3 k-points): 35 s on 16 vCPUs (AMD EPYC).", "r²SCAN single point (62 atoms, 16 k-points): 16 s on 4 vCPUs (AMD EPYC).", "r²SCAN single point (62 atoms, 72 k-points): 13 s on 16 vCPUs (AMD EPYC).", "r²SCAN single point with band energies, 2 runs (62 atoms, 16 k-points): 10 s (bands at 4 k-points) and 17 s (bands at 42 k-points) on 16 vCPUs (AMD EPYC).", "r²SCAN+SOC single point with band energies (62 atoms, 16 k-points, with a search for the band edges over many further k-points): 27 s on 16 vCPUs (AMD EPYC).", "Together these used 28 vCPU-minutes.", "Of these, the runs added for a study of the band edges with spin–orbit coupling (methods run: r²SCAN, r²SCAN+SOC) used 19 vCPU-minutes.", "A calculation may also rest on runs that weren't added for it."]}}